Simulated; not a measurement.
{"formula": "Cr3S4", "space_group": "Fd-3m", "property": "relaxed structure and formation energy", "method": {"name": "r²SCAN", "program": "dft", "known_error": "On magnetic metals in our tests, it missed measured formation enthalpies by 0.08 eV per atom and volumes by 2% on average. Its competing phases and elements may have used any of our builds. Put on one zero, their energies agreed within 0.13 meV per atom in nine of ten, but about one magnetic run in fifty ended in another state."}, "notes": ["A learned potential took the relaxation's first steps, and DFT finished it. No distortion of lower symmetry was looked for, except any that an order of spins or orbitals brings, so the crystal may be unstable against one.", "The hull is built from a list of measured and predicted phases of these elements, in the same method. Most of those were relaxed by a learned potential and then loosely by DFT, which in a few left the potential's cell as it was.", "In our tests the cohesive energies of 22 transition metals missed by 0.4 eV per atom on average, and a compound carries its elements' errors in proportion.", "The states at the Fermi level are averaged over about 0.1 eV.", "A label such as Cr1 counts that element's sites, in the structure's order.", "The formation energy is relative to antiferromagnetic bcc Cr and orthorhombic S₈.", "Without a U, r²SCAN can turn an insulating sulfide or selenide with moments into a metal, as r²SCAN did GaV₄S₈ in our tests, though most such metals had no gap in HSE06 either.", "r²SCAN can give a metal moments that are too large, or that the real one lacks, and can choose the wrong order.", "r²SCAN's large moments on Cr made several metals' volumes over 5% too large in our tests."], "caution": "Some of these results are doubtful; see the notes after them.", "structure": {"origin_choice": 2, "cell": {"a": 10.061}, "sites": [["Cr", "8a", 0.125, 0.125, 0.125], ["Cr", "16d", 0.5, 0.5, 0.5], ["S", "32e", 0.2596, 0.2596, 0.2596]], "relaxed_in": "r²SCAN", "before_relaxation": {"source": "a calculated one from the Open Quantum Materials Database", "space_group": "Fd-3m", "origin_choice": 2, "cell": {"a": 10.031}, "sites": [["Cr", "8a", 0.125, 0.125, 0.125], ["Cr", "16d", 0.5, 0.5, 0.5], ["S", "32e", 0.2591, 0.2591, 0.2591]]}}, "values": {"formation_energy_eV_per_atom": -0.995, "energy_above_hull_meV_per_atom": 24, "cohesive_energy_eV_per_atom": 4.18, "band_gap_eV": 0.0, "states_at_fermi_level_per_eV_per_atom": 0.34, "unenhanced_sommerfeld_coefficient_mJ_per_K2_per_mol_of_atoms": 0.79, "density_g_per_cm3": 3.71, "volume_Å3_per_atom": 18.18, "magnetic_order": "ferromagnetic", "kind_of_order_is_decided_in_this_method": true, "net_moment_μB_per_formula_unit": 10.0, "dimensions_of_bonding": 3, "is_polar": false, "nearest_neighbours_Å": {"Cr–S": 2.34}, "neighbours": {"Cr1": "4 S at 2.34 Å [CrS₄ tetrahedron]", "Cr2": "6 S at 2.42 Å [CrS₆ octahedron, angles 85 to 95°]", "S": "4 Cr (1 at 2.34 and 3 at 2.42 Å)"}, "shortest_distances_of_other_pairs_Å": {"Cr–Cr": 3.56}, "lowest_mixture_of_other_formulas": [{"formula": "Cr5S6", "space_group": "P-31c", "share_of_atoms": 0.524, "formation_energy_eV_per_atom": -0.976, "structure_is_from": "the Materials Project"}, {"formula": "Cr2S3", "space_group": "R-3", "share_of_atoms": 0.476, "formation_energy_eV_per_atom": -1.044, "structure_is_from": "the Materials Project"}], "energy_above_that_mixture_meV_per_atom": 13}, "measured": ["Measured on Cr3S4 (brezinaite, C2/m): density 4.12 g/cm³ (X-ray density).", "Measured on Cr3S4 (brezinaite, C2/m): density 4.12 g/cm³.", "Measured on Cr3S4 (brezinaite, C2/m): formation enthalpy -599.2 kJ/mol (298.15 K).", "Measured on Cr3S4 (brezinaite, C2/m): formation enthalpy -0.8872 eV/atom (298.15 K).", "Measured on Cr3S4 (C2/m): volume 15.71 Å³/atom (diffraction)."], "notes_on_the_results": {"notes": ["Through its 4 S, Cr1 shares corners with 12 Cr (Cr–S–Cr 122°). Through its 6 S, Cr2 shares edges with 6 Cr, and corners with 6 Cr (Cr–S–Cr 122°).", "The crystal lies 24 meV per atom above another structure of this formula, one from the Materials Project in space group C2/m. That structure has a formation energy of −1.019 eV per atom and 16.7 Å³ per atom, and is listed with 7 atoms in its primitive cell. On its own mesh of k-points, that structure's gap is zero in r²SCAN (a full calculation may find another magnetic order, and a gap that differs by about 1 eV). The Materials Project or the COD lists a sample in that space group.", "The Cr ions lie on a symmetry axis and, by a rough count from the net moment, may have their d level partly filled, and no run started from a Jahn–Teller distortion that alternates from ion to ion. So r²SCAN could have missed a gap that needs such a distortion, or an order of the orbitals or charges."]}, "run_times": {"relaxation_and_ground_state": ["The learned potential PET-OMat, first guess at the structure, which DFT may not use (14 atoms): 7 s on 4 vCPUs (AMD EPYC).", "r²SCAN single point, 5 runs (14 atoms, spin-polarised): from 10 s (4×4×4 k-mesh) to 19 s (7×7×7 k-mesh) on 4 vCPUs (AMD EPYC), summing to 70 s.", "r²SCAN single point, 6 runs (spin-polarised): from 8 s (14 atoms, 6×6×6 k-mesh, light settings) to 43 s (28 atoms, 108 k-points, light settings) on 16 vCPUs (AMD EPYC), summing to 2.1 min.", "r²SCAN relaxation, 2 runs (14 atoms, 6×6×6 k-mesh, spin-polarised, 5 steps): 12 to 20 s each on 16 vCPUs (AMD EPYC).", "r²SCAN single point with band energies (14 atoms, 7×7×7 k-mesh, bands at 47 k-points, spin-polarised): 15 s on 16 vCPUs (AMD EPYC).", "r²SCAN single point with band energies (14 atoms, 7×7×7 k-mesh, bands at 2 k-points, spin-polarised): 17 s on 4 vCPUs (AMD EPYC).", "Together these used 52 vCPU-minutes."]}}